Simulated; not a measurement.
{"material": "amorphous SiO₂/largely crystalline HfO₂ with an oxide layer of Th", "family": "dipole layers between amorphous silica and largely crystalline hafnia", "design": {"dopant": "Th", "codopant": null, "share": 50}, "added_cations_1e14_per_cm2": {"Th": 7.26}, "method": "Learned potentials made this structure. NEP89 quenched the two films, and PET-MAD relaxed them, and then, with every mass set to 25 u, melted the middle of the stack at 5000 K, held it at 3200 K for 4.5 ps, cooled it to 1400 K in 9 ps and then to 100 K, and relaxed it. r²SCAN at 500 eV (PAW, Γ point, dipole correction) then relaxed it for up to 12 steps, towards 0.12 eV/Å. Atoms tagged 0 stayed where the potentials put them, and those tagged 2 moved as one body. The undoped stacks' and crystalline oxides' values were calculated beforehand in the DFT code, with the same PAW files. A threshold shift is the vacuum step of a blank, which is the same stack with a layer of HfO₂, less this stack's.", "check_against_measurements": "This method missed its check: for six elements, differences between mean shifts were 0.32 V off, where 0.25 was allowed and predicting no change gives 0.44. That supports a large change's direction, and not its size. The other quantities are unchecked. No measured shift was compared for Th.", "limits": "There is no silicon channel, gate metal or fixed charge, and the layer was put at the interface by hand. The potentials have no explicit long-range electrostatics. PET-MAD's energies favour large dipoles more than r²SCAN's do, so it probably exaggerates differences between layers. The slab's free faces can set its gap. The melt's height is fixed by an assumed volume for each oxide, which the added thickness mostly repeats.", "note": "This is one small glass. Its step scatters from glass to glass by 0.6 to 1.2 V, depending on the layer, so only the mean of many is a prediction. A state's shares are as the DFT code divides it among the atoms, and another division would give other shares.", "zero_of_the_shifts": "The blank only adds HfO₂ to HfO₂, which should shift nothing, yet its vacuum step lies 0.26 ± 0.05 V from that of the stack with no layer, for an unknown cause. So the zero of these shifts is unsure by about that much, and those from the blank were mostly more negative than the measured ones.", "threshold_shift_of_all_cells_V": {"mean": -0.469, "standard_error": 0.066, "cells": 127, "mean_from_the_stack_with_no_layer": -0.197}, "r2SCAN": {"vacuum_step_hafnia_less_silica_eV": -0.844, "slab_gap_eV": 4.157, "highest_filled_state_shares": {"Si": 0.0, "O": 0.93, "Hf": 0.03, "Th": 0.03}, "lowest_empty_state_shares": {"Si": 0.0, "O": 0.43, "Hf": 0.56, "Th": 0.01}, "threshold_shift_V": -1.461, "largest_force_left_eV_per_angstrom": 0.077, "dopants": {"Th": {"effective_coordination_number": 5.82, "oxygen_bond_angstrom": 2.348, "share_of_its_oxygens_on_Si": 0.59, "share_of_its_oxygens_on_Hf": 0.38}}, "Si_O_Si_bridges": 38, "oxygens_on_one_Si": 21, "O_O_bonds": 0}, "structure_from_the_learned_potentials": {"cell_angstrom": [10.5, 10.5, 30.0], "elements": "Si O Si Si Si O O Si O O Si O O O O O Si O Si O O O O Si O Si Si O O O O Si O O O Si Si Si O O O Si Si Si Si O Si O O O O O O Si O O Si O O O O O O O O O Si O O Si O O Hf Hf O O O O Hf O Hf O O O O O O O Hf O O O O Hf Hf O O O Hf Hf O O Hf Hf O O O Hf O O O O O O O Hf Hf O Hf O O O O O O O O Hf O Hf O Hf Hf O O Hf O Hf O Hf O Hf Hf O Th O O Th Th O O O O O Th Th Th O O O O O O O O Th Th O", "tags": "000101000001100001110101011000110100001110110110101011000011010011101011212221211122111211212222122122212211221122212211112211121211211221221111111111111111111111111111", "positions_angstrom": [[4.517, 4.554, 6.282], [3.075, 4.313, 6.976], [4.161, 9.939, 6.3], [5.661, 0.67, 11.299], [8.043, 7.101, 6.365], [2.16, 6.242, 13.314], [4.951, 3.144, 5.626], [3.866, 0.668, 8.78], [1.1, 3.578, 8.643], [8.564, 9.489, 8.731], [5.426, 1.963, 6.643], [9.754, 3.371, 10.582], [3.737, 6.063, 17.778], [9.339, 2.092, 8.371], [1.422, 2.11, 6.535], [8.844, 5.83, 5.769], [1.598, 0.598, 7.116], [6.992, 1.298, 15.373], [3.293, 5.308, 14.145], [5.593, 2.276, 11.672], [9.036, 8.365, 6.427], [0.688, 4.283, 12.524], [6.899, 2.22, 7.209], [3.711, 4.82, 18.797], [2.257, 0.732, 8.594], [6.376, 6.764, 11.093], [7.85, 9.238, 10.16], [7.51, 6.721, 7.863], [4.508, 1.939, 7.997], [8.569, 0.456, 6.474], [5.928, 5.26, 12.013], [9.326, 7.309, 11.891], [5.689, 4.797, 7.389], [0.222, 6.62, 11.351], [2.621, 10.382, 6.08], [6.006, 6.187, 8.162], [9.541, 4.578, 6.484], [8.461, 1.982, 6.99], [9.436, 7.261, 13.493], [5.711, 5.872, 9.733], [3.009, 2.29, 15.932], [9.264, 9.726, 7.264], [1.386, 5.643, 11.97], [7.668, 8.145, 15.918], [1.624, 3.633, 7.09], [4.571, 6.229, 14.419], [10.011, 3.236, 12.186], [5.227, 0.574, 5.828], [5.37, 7.648, 12.022], [0.638, 4.596, 6.225], [3.648, 4.024, 13.186], [5.017, 7.252, 7.441], [2.68, 1.335, 13.184], [1.218, 0.738, 13.391], [9.304, 4.631, 8.118], [4.519, 5.859, 5.292], [5.155, 7.275, 5.814], [0.322, 10.137, 7.308], [6.809, 8.027, 10.053], [4.371, 0.553, 10.283], [6.736, 7.377, 5.43], [1.1, 7.031, 18.872], [4.384, 8.617, 5.393], [4.37, 9.854, 7.939], [1.041, 9.668, 13.033], [7.959, 6.414, 11.635], [2.211, 3.569, 16.524], [8.979, 3.137, 5.968], [7.14, 8.586, 17.405], [10.008, 3.449, 9.003], [9.027, 8.764, 11.209], [5.353, 10.486, 12.719], [3.716, 2.972, 23.188], [1.384, 6.377, 20.733], [8.959, 1.561, 22.703], [3.718, 1.599, 24.663], [1.968, 4.089, 22.886], [5.714, 0.341, 20.124], [0.217, 2.975, 23.184], [0.464, 8.162, 21.055], [5.648, 2.364, 20.216], [2.636, 8.323, 15.492], [5.464, 1.561, 22.702], [3.714, 6.859, 24.634], [5.975, 2.366, 18.301], [0.339, 2.713, 20.753], [6.514, 7.949, 14.8], [1.971, 9.346, 22.874], [4.374, 9.404, 19.64], [8.705, 9.304, 15.463], [7.216, 4.42, 24.707], [3.701, 2.584, 20.911], [3.713, 4.417, 24.708], [0.219, 8.229, 23.154], [5.464, 5.567, 24.272], [8.964, 4.086, 22.892], [2.637, 10.193, 20.332], [3.722, 9.655, 24.692], [8.969, 0.305, 24.28], [8.725, 10.268, 20.866], [5.464, 4.087, 22.896], [0.218, 4.42, 24.701], [7.219, 8.226, 23.159], [7.663, 7.716, 19.247], [0.215, 6.859, 24.626], [5.462, 6.814, 22.68], [2.843, 8.76, 18.332], [8.619, 4.733, 20.356], [5.473, 9.344, 22.877], [1.968, 6.819, 22.676], [6.027, 3.726, 14.561], [9.124, 1.335, 17.161], [7.213, 1.601, 24.664], [0.22, 9.657, 24.692], [0.218, 1.6, 24.654], [9.983, 1.957, 18.891], [3.72, 8.227, 23.156], [7.213, 6.86, 24.635], [5.111, 6.327, 20.665], [3.792, 7.888, 21.065], [9.18, 9.113, 19.22], [7.042, 0.097, 10.63], [8.96, 6.816, 22.677], [7.223, 9.656, 24.698], [7.263, 3.271, 21.052], [7.138, 6.085, 20.586], [4.617, 10.413, 17.834], [1.968, 5.567, 24.265], [3.115, 5.405, 20.236], [7.213, 2.973, 23.189], [4.342, 10.414, 15.158], [9.6, 5.23, 17.013], [8.966, 5.567, 24.267], [2.541, 5.27, 10.901], [7.422, 8.704, 21.043], [5.471, 0.305, 24.281], [1.972, 1.563, 22.701], [2.228, 7.187, 17.153], [8.968, 9.344, 22.875], [1.972, 0.305, 24.278], [8.222, 1.197, 19.612], [1.983, 1.552, 20.587], [0.882, 9.18, 19.271], [10.385, 5.256, 20.963], [4.559, 8.521, 13.853], [5.173, 4.531, 19.456], [8.295, 6.628, 16.01], [0.221, 8.547, 14.873], [7.203, 5.342, 14.085], [9.246, 3.792, 18.652], [0.01, 1.748, 12.736], [2.795, 3.7, 18.085], [0.698, 0.678, 14.992], [0.59, 3.57, 16.647], [6.848, 0.581, 17.561], [2.664, 0.073, 16.691], [4.744, 1.894, 14.157], [8.784, 6.165, 18.681], [5.575, 7.698, 19.295], [8.583, 4.124, 15.71], [0.121, 0.232, 20.5], [1.378, 1.191, 18.53], [0.518, 6.471, 16.278], [8.705, 3.524, 13.089], [2.646, 4.844, 15.575], [4.407, 4.133, 11.056], [9.066, 2.026, 15.082], [0.733, 9.15, 17.161]]}, "structure_after_r2SCAN": {"cell_angstrom": [10.5, 10.5, 30.0], "elements": "Si O Si Si Si O O Si O O Si O O O O O Si O Si O O O O Si O Si Si O O O O Si O O O Si Si Si O O O Si Si Si Si O Si O O O O O O Si O O Si O O O O O O O O O Si O O Si O O Hf Hf O O O O Hf O Hf O O O O O O O Hf O O O O Hf Hf O O O Hf Hf O O Hf Hf O O O Hf O O O O O O O Hf Hf O Hf O O O O O O O O Hf O Hf O Hf Hf O O Hf O Hf O Hf O Hf Hf O Th O O Th Th O O O O O Th Th Th O O O O O O O O Th Th O", "tags": "000101000001100001110101011000110100001110110110101011000011010011101011212221211122111211212222122122212211221122212211112211121211211221221111111111111111111111111111", "positions_angstrom": [[4.517, 4.554, 6.282], [3.075, 4.313, 6.976], [4.161, 9.939, 6.3], [5.654, 0.835, 11.262], [8.043, 7.101, 6.365], [2.137, 6.513, 13.296], [4.951, 3.144, 5.626], [3.866, 0.668, 8.78], [1.1, 3.578, 8.643], [8.564, 9.489, 8.731], [5.426, 1.963, 6.643], [9.74, 3.451, 10.57], [3.796, 6.411, 17.747], [9.339, 2.092, 8.371], [1.422, 2.11, 6.535], [8.844, 5.83, 5.769], [1.598, 0.598, 7.116], [6.999, 1.616, 15.378], [3.28, 5.598, 14.128], [5.557, 2.45, 11.563], [9.036, 8.365, 6.427], [0.675, 4.544, 12.449], [6.899, 2.22, 7.209], [3.759, 5.174, 18.77], [2.257, 0.732, 8.594], [6.342, 6.94, 11.112], [7.806, 9.379, 10.151], [7.51, 6.721, 7.863], [4.508, 1.939, 7.997], [8.569, 0.456, 6.474], [5.904, 5.475, 12.028], [9.286, 7.54, 11.923], [5.689, 4.797, 7.389], [0.195, 6.906, 11.359], [2.621, 10.382, 6.08], [6.006, 6.187, 8.162], [9.541, 4.578, 6.484], [8.461, 1.982, 6.99], [9.396, 7.499, 13.522], [5.708, 5.987, 9.738], [3.029, 2.626, 15.902], [9.264, 9.726, 7.264], [1.368, 5.925, 11.942], [7.652, 8.486, 15.908], [1.624, 3.633, 7.09], [4.558, 6.52, 14.398], [10.027, 3.447, 12.171], [5.227, 0.574, 5.828], [5.341, 7.862, 12.014], [0.638, 4.596, 6.225], [3.616, 4.304, 13.182], [5.017, 7.252, 7.441], [2.733, 1.581, 13.147], [1.273, 0.986, 13.387], [9.304, 4.631, 8.118], [4.519, 5.859, 5.292], [5.155, 7.275, 5.814], [0.322, 10.137, 7.308], [6.776, 8.162, 10.032], [4.35, 0.578, 10.29], [6.736, 7.377, 5.43], [1.127, 7.366, 18.857], [4.384, 8.617, 5.393], [4.37, 9.854, 7.939], [1.097, 9.909, 13.052], [7.938, 6.62, 11.661], [2.228, 3.897, 16.516], [8.979, 3.137, 5.968], [7.146, 8.938, 17.399], [10.008, 3.449, 9.003], [8.947, 8.995, 11.266], [5.432, 10.71, 12.723], [3.741, 3.328, 23.17], [1.416, 6.729, 20.719], [8.984, 1.917, 22.685], [3.743, 1.956, 24.644], [1.994, 4.446, 22.868], [5.718, 0.699, 20.113], [0.242, 3.331, 23.166], [0.49, 8.513, 21.044], [5.671, 2.724, 20.207], [2.627, 8.638, 15.469], [5.49, 1.917, 22.684], [3.739, 7.216, 24.615], [5.976, 2.718, 18.297], [0.364, 3.058, 20.738], [6.481, 8.253, 14.816], [1.996, 9.703, 22.856], [4.384, 9.756, 19.629], [8.691, 9.637, 15.424], [7.242, 4.776, 24.689], [3.722, 2.942, 20.906], [3.738, 4.774, 24.69], [0.245, 8.586, 23.136], [5.49, 5.924, 24.254], [8.99, 4.443, 22.874], [2.649, 10.545, 20.307], [3.748, 10.012, 24.674], [8.994, 0.661, 24.262], [8.762, 10.617, 20.855], [5.49, 4.444, 22.878], [0.244, 4.776, 24.683], [7.244, 8.582, 23.14], [7.688, 8.058, 19.236], [0.241, 7.216, 24.608], [5.487, 7.171, 22.662], [2.868, 9.09, 18.311], [8.654, 5.089, 20.347], [5.499, 9.7, 22.859], [1.994, 7.176, 22.658], [6.023, 4.022, 14.537], [9.115, 1.693, 17.149], [7.239, 1.958, 24.646], [0.246, 10.014, 24.674], [0.244, 1.957, 24.635], [9.998, 2.294, 18.869], [3.746, 8.583, 23.138], [7.239, 7.216, 24.617], [5.148, 6.687, 20.644], [3.806, 8.237, 21.054], [9.205, 9.444, 19.209], [7.012, 0.271, 10.537], [8.986, 7.172, 22.659], [7.248, 10.013, 24.68], [7.294, 3.627, 21.038], [7.167, 6.442, 20.585], [4.63, 10.765, 17.838], [1.993, 5.924, 24.247], [3.143, 5.77, 20.194], [7.239, 3.33, 23.171], [4.372, 10.716, 15.166], [9.61, 5.562, 17.004], [8.991, 5.924, 24.249], [2.522, 5.581, 10.866], [7.447, 9.063, 21.028], [5.497, 0.662, 24.263], [1.998, 1.92, 22.683], [2.261, 7.512, 17.142], [8.994, 9.701, 22.857], [1.997, 0.662, 24.26], [8.239, 1.531, 19.6], [2.006, 1.903, 20.564], [0.885, 9.503, 19.247], [10.429, 5.602, 20.96], [4.511, 8.802, 13.842], [5.209, 4.88, 19.455], [8.315, 6.993, 16.035], [0.211, 8.816, 14.893], [7.171, 5.678, 14.112], [9.279, 4.137, 18.652], [0.071, 1.984, 12.718], [2.83, 4.056, 18.065], [0.739, 0.966, 14.978], [0.609, 3.889, 16.645], [6.837, 0.919, 17.553], [2.678, 0.42, 16.695], [4.815, 2.171, 14.149], [8.806, 6.505, 18.684], [5.603, 8.066, 19.293], [8.606, 4.48, 15.676], [0.143, 0.588, 20.46], [1.415, 1.56, 18.496], [0.538, 6.793, 16.278], [8.729, 3.735, 13.077], [2.644, 5.176, 15.569], [4.354, 4.354, 11.056], [9.085, 2.34, 15.07], [0.74, 9.479, 17.142]]}, "run_times": ["melt and quench of 2 cells with the learned potential PET-MAD, 64 runs (168 atoms): 2,776 to 5,001 s each on 4 vCPUs (AMD EPYC, Intel Xeon).", "r²SCAN relaxation, 127 runs (168 atoms): 162 to 802 s each on 16 vCPUs (AMD EPYC, Intel Xeon).", "HSE06 single point, 4 runs (168 atoms): 509 to 933 s each on 16 vCPUs (AMD EPYC, Intel Xeon)."]}